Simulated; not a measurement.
{"material": "amorphous Y₀.₆Ti₀.₄O₁.₇ on SiGe", "family": "amorphous insulators on silicon, germanium and other cubic channels", "design": {"channel": "SiGe", "host": "Y", "guest": "Ti", "share": 0.4, "nitrogen": 0}, "what": "one periodic stack of amorphous Y₀.₆Ti₀.₄O₁.₇ and SiGe(001), with two interfaces", "formula": "Ti17Y26Ge44O89Si44", "method": "A stack is periodic, with two abrupt interfaces on SiGe(001), and has no native oxide, interlayer, hydrogen or fixed charge. The insulator has just enough extra anions to take the electrons of the faces' cut bonds. The channel is an unstrained, ordered cell of eight atoms, and not a random alloy. The insulator was melted and quenched between the faces by the learned potential PET-MAD, with every mass set to 25 u, under restraints that keep the channel whole, its back bonds free of anions, the anions apart and the film unpolarised. Then r²SCAN relaxed it for up to about eight steps at one k-point, with the channel's inner planes held, and lined up the two sides by the potentials at their atoms. The insulator's edges are medians over 6 cells of the glass alone, which PET-MAD quenched and r²SCAN relaxed. They are from PBE0 with 1/ε∞ of exact exchange, in one snapshot of PET-MAD's zero-point and 300 K vibrations. The channel's edges are HSE06's at r²SCAN's lattice, with the valence edge raised as spin–orbit coupling raises r²SCAN's. The code is our DFT code, but for the channel's lattice and spin–orbit shift and the glass's ε∞, which are VASP's.", "check_against_measurements": {"summary": "This method failed its check, against internal photoemission from one group on 12 channels and photoemission from seven groups on silicon. Between channels, a change in the insulator's conduction edge over the channel's valence edge was 0.68 eV off (root mean square), where 0.5 was allowed and predicting no change gives 0.70. A change of insulator was 0.69 eV off for electrons, against 0.64, and 0.87 for holes, against 0.92. Without silica, both were about twice as far off as predicting no change. Against internal photoemission, the conduction edges of insulators other than silica lay 0.5 eV too low on silicon, on average, and 0.5 eV too high on germanium. Barriers for holes were 0.7 eV too high on average, and Al₂O₃'s and HfO₂'s on silicon 0.9 to 2.3 eV too high. Nine of the alloy channels weren't compared, SiGe among them. The channel's gap, which the barrier for electrons subtracts, is unchecked, as are the density, the permittivity and the bonds.", "properties": {}}, "caveats": ["The potential feels no long-range field, and it sets where the ions near the interface end up, and so the interface's dipole. Melting eight pairs again in r²SCAN moved their mean barriers by up to 0.7 eV, and the standard errors leave that out.", "A stack has a gap if r²SCAN gives it over 0.3 eV at its one k-point. The others are averaged in, and the mean is unsound if they are the majority.", "By our own rule, a cell is partly crystallised if its cations' strongest Bragg peak is over half a perfect crystal's. Glassy ones have 0.15 to 0.4 of it, and some lie between.", "The hybrid's gaps of these glasses can miss those of real films by about 2 eV either way. Silica's is 9.9 eV against a measured 8.9 (Afanas'ev and Stesmans, 2000)."], "this_stack": {"electron_barrier_ev": 1.452, "hole_barrier_ev": 3.138, "r2scan_gap_at_one_k_point_ev": 1.042}, "mean_of_all_stacks": {"electron_barrier_ev": 1.374, "hole_barrier_ev": 3.218, "percent_with_a_gap": 100.0}, "partly_crystallised": false, "strongest_bragg_peak_of_the_cations": 0.229, "mean_atom_of_the_channel_faces": {"bonds_to_insulator_anions": 2.062, "bonds_to_insulator_cations": 0.0, "bonds_along_the_face": 0.0, "share_with_under_four_bonds": 0.0}, "largest_force_left_ev_angstrom": 0.062, "quench_ps": 13.8, "structure_from_learned_potential": {"lattice_angstrom": [[11.106, 0.0, 0.0], [0.0, 11.106, 0.0], [0.0, 0.0, 30.644]], "sites_fractional": [["Si", 0.0385, 0.0242, 0.4602], ["Ge", 0.2462, 0.2415, 0.4531], ["Si", 0.0358, 0.4953, 0.453], ["Ge", 0.24, 0.7357, 0.4459], ["Si", 0.5174, 0.0167, 0.4568], ["Ge", 0.7353, 0.2349, 0.4571], ["Si", 0.5311, 0.5342, 0.4769], ["Ge", 0.7413, 0.7328, 0.448], ["Si", 0.133, 0.3708, 0.4039], ["Ge", 0.3871, 0.1244, 0.4088], ["Si", 0.1179, 0.8811, 0.4075], ["Ge", 0.3998, 0.6128, 0.412], ["Si", 0.6144, 0.3858, 0.4152], ["Ge", 0.8864, 0.1203, 0.4136], ["Si", 0.6199, 0.8779, 0.4089], ["Ge", 0.8838, 0.6057, 0.4087], ["Si", 0.0012, 0.2479, 0.3634], ["Ge", 0.2505, 0.0033, 0.3635], ["Si", 0.9991, 0.747, 0.3637], ["Ge", 0.2562, 0.5045, 0.3627], ["Si", 0.5068, 0.2557, 0.3647], ["Ge", 0.7507, 0.002, 0.3648], ["Si", 0.5031, 0.751, 0.3634], ["Ge", 0.7432, 0.494, 0.3641], ["Si", 0.1223, 0.125, 0.3171], ["Ge", 0.3778, 0.375, 0.3171], ["Si", 0.1223, 0.625, 0.3171], ["Ge", 0.3778, 0.875, 0.3171], ["Si", 0.6223, 0.125, 0.3171], ["Ge", 0.8778, 0.375, 0.3171], ["Si", 0.6223, 0.625, 0.3171], ["Ge", 0.8778, 0.875, 0.3171], ["Si", 0.0027, 0.0, 0.2718], ["Ge", 0.2472, 0.25, 0.2718], ["Si", 0.0027, 0.5, 0.2718], ["Ge", 0.2472, 0.75, 0.2718], ["Si", 0.5027, 0.0, 0.2718], ["Ge", 0.7472, 0.25, 0.2718], ["Si", 0.5027, 0.5, 0.2718], ["Ge", 0.7472, 0.75, 0.2718], ["Si", 0.1223, 0.375, 0.2265], ["Ge", 0.3778, 0.125, 0.2265], ["Si", 0.1223, 0.875, 0.2265], ["Ge", 0.3778, 0.625, 0.2265], ["Si", 0.6223, 0.375, 0.2265], ["Ge", 0.8778, 0.125, 0.2265], ["Si", 0.6223, 0.875, 0.2265], ["Ge", 0.8778, 0.625, 0.2265], ["Si", 0.0027, 0.25, 0.1812], ["Ge", 0.2472, 0.0, 0.1812], ["Si", 0.0027, 0.75, 0.1812], ["Ge", 0.2472, 0.5, 0.1812], ["Si", 0.5027, 0.25, 0.1812], ["Ge", 0.7472, 0.0, 0.1812], ["Si", 0.5027, 0.75, 0.1812], ["Ge", 0.7472, 0.5, 0.1812], ["Si", 0.1223, 0.125, 0.1359], ["Ge", 0.3778, 0.375, 0.1359], ["Si", 0.1223, 0.625, 0.1359], ["Ge", 0.3778, 0.875, 0.1359], ["Si", 0.6223, 0.125, 0.1359], ["Ge", 0.8778, 0.375, 0.1359], ["Si", 0.6223, 0.625, 0.1359], ["Ge", 0.8778, 0.875, 0.1359], ["Si", 0.9987, 0.0029, 0.0905], ["Ge", 0.2491, 0.2533, 0.0892], ["Si", 0.9995, 0.503, 0.0889], ["Ge", 0.2502, 0.7475, 0.0916], ["Si", 0.4997, 0.004, 0.0899], ["Ge", 0.7486, 0.2509, 0.0894], ["Si", 0.5004, 0.4986, 0.0911], ["Ge", 0.7443, 0.7553, 0.0881], ["Si", 0.1219, 0.3784, 0.0438], ["Ge", 0.3861, 0.135, 0.0434], ["Si", 0.1271, 0.8779, 0.0496], ["Ge", 0.3718, 0.6165, 0.0456], ["Si", 0.6181, 0.3753, 0.0457], ["Ge", 0.878, 0.1278, 0.0422], ["Si", 0.6129, 0.8821, 0.0421], ["Ge", 0.8791, 0.6337, 0.0424], ["Si", 0.0314, 0.2285, 0.0006], ["Ge", 0.2388, 0.0161, 0.0033], ["Si", 0.0256, 0.7502, 0.0024], ["Ge", 0.2192, 0.5265, 0.9936], ["Si", 0.5174, 0.2479, 0.9956], ["Ge", 0.7207, 0.0329, 0.9955], ["Si", 0.5044, 0.7304, 0.0032], ["Ge", 0.7263, 0.519, 0.0006], ["O", 0.1081, 0.414, 0.6984], ["O", 0.0434, 0.5933, 0.7578], ["O", 0.7315, 0.8508, 0.7396], ["Y", 0.6908, 0.2528, 0.683], ["O", 0.3957, 0.6232, 0.6606], ["Y", 0.1355, 0.8759, 0.8429], ["O", 0.6108, 0.1242, 0.475], ["O", 0.1111, 0.645, 0.9829], ["Y", 0.2922, 0.9568, 0.6862], ["O", 0.6328, 0.9942, 0.8195], ["Y", 0.8957, 0.9777, 0.7188], ["O", 0.4521, 0.8981, 0.6501], ["O", 0.1499, 0.8153, 0.6973], ["O", 0.6109, 0.4661, 0.6807], ["O", 0.4442, 0.7355, 0.8165], ["O", 0.2857, 0.3046, 0.5034], ["O", 0.4539, 0.2657, 0.8514], ["Y", 0.3729, 0.2435, 0.7318], ["O", 0.2624, 0.1489, 0.6815], ["Y", 0.0155, 0.752, 0.5104], ["Y", 0.855, 0.3095, 0.5778], ["Y", 0.8568, 0.7058, 0.8286], ["Y", 0.8095, 0.0952, 0.841], ["Y", 0.9431, 0.9965, 0.5781], ["O", 0.6185, 0.7224, 0.6668], ["O", 0.3196, 0.5802, 0.744], ["O", 0.0516, 0.1129, 0.7202], ["O", 0.0708, 0.65, 0.6376], ["Ti", 0.4663, 0.5263, 0.7017], ["Ti", 0.05, 0.1717, 0.7756], ["O", 0.0101, 0.4371, 0.5968], ["O", 0.9339, 0.9329, 0.8673], ["O", 0.244, 0.7836, 0.504], ["O", 0.4239, 0.5929, 0.5114], ["O", 0.2127, 0.3197, 0.6162], ["Y", 0.8108, 0.3917, 0.8868], ["O", 0.9853, 0.841, 0.9638], ["O", 0.5395, 0.6468, 0.7437], ["O", 0.4521, 0.1296, 0.7819], ["O", 0.5017, 0.3503, 0.592], ["O", 0.3346, 0.9469, 0.8615], ["Ti", 0.1467, 0.5914, 0.8854], ["O", 0.662, 0.2021, 0.7549], ["O", 0.9687, 0.9293, 0.651], ["O", 0.2879, 0.9603, 0.9523], ["O", 0.6612, 0.7529, 0.8369], ["O", 0.9399, 0.2283, 0.8726], ["Y", 0.5805, 0.224, 0.5439], ["Ti", 0.3801, 0.7348, 0.7638], ["O", 0.2192, 0.7807, 0.7855], ["O", 0.0043, 0.964, 0.5065], ["Y", 0.3821, 0.2295, 0.63], ["O", 0.0178, 0.4164, 0.4962], ["O", 0.579, 0.6061, 0.5932], ["Y", 0.6277, 0.0082, 0.6227], ["O", 0.8128, 0.6045, 0.6913], ["O", 0.9882, 0.1793, 0.5961], ["O", 0.559, 0.4247, 0.514], ["Ti", 0.4886, 0.7479, 0.6298], ["O", 0.7567, 0.5467, 0.8546], ["O", 0.7661, 0.262, 0.5139], ["Y", 0.5872, 0.5615, 0.8112], ["Ti", 0.0625, 0.3028, 0.9004], ["O", 0.2293, 0.2606, 0.7792], ["Ti", 0.715, 0.5818, 0.6414], ["O", 0.7013, 0.2687, 0.8432], ["O", 0.878, 0.3054, 0.6816], ["O", 0.6187, 0.6447, 0.9866], ["O", 0.549, 0.8396, 0.5806], ["O", 0.8915, 0.6228, 0.5404], ["O", 0.7649, 0.6075, 0.772], ["Ti", 0.3526, 0.8527, 0.9144], ["O", 0.62, 0.1522, 0.9789], ["O", 0.8176, 0.8053, 0.4914], ["O", 0.2382, 0.5014, 0.9365], ["Ti", 0.5682, 0.2557, 0.8046], ["Y", 0.9227, 0.4548, 0.7251], ["Ti", 0.5455, 0.8646, 0.8405], ["Y", 0.6354, 0.6535, 0.91], ["O", 0.3741, 0.3948, 0.6852], ["O", 0.1271, 0.1245, 0.9866], ["O", 0.0036, 0.3358, 0.7781], ["O", 0.8127, 0.6963, 0.6136], ["O", 0.7299, 0.0479, 0.6859], ["O", 0.2109, 0.9294, 0.62], ["Y", 0.7198, 0.7572, 0.5537], ["Y", 0.1585, 0.3907, 0.5495], ["O", 0.6383, 0.6378, 0.4822], ["O", 0.5062, 0.1508, 0.6828], ["O", 0.9893, 0.2941, 0.9562], ["O", 0.7728, 0.9911, 0.9423], ["O", 0.7906, 0.4725, 0.6088], ["O", 0.4505, 0.3229, 0.9588], ["Y", 0.3725, 0.9275, 0.562], ["O", 0.4263, 0.7545, 0.9601], ["O", 0.117, 0.6221, 0.4605], ["O", 0.9762, 0.8338, 0.7721], ["O", 0.3378, 0.7409, 0.5877], ["Ti", 0.2831, 0.6529, 0.5437], ["O", 0.5128, 0.535, 0.8773], ["Y", 0.307, 0.1396, 0.8358], ["O", 0.4183, 0.8814, 0.7399], ["Ti", 0.9475, 0.5928, 0.5942], ["O", 0.2146, 0.2622, 0.8863], ["O", 0.8122, 0.7437, 0.9053], ["O", 0.2338, 0.7491, 0.8967], ["Ti", 0.0938, 0.7462, 0.7489], ["O", 0.0195, 0.4597, 0.8897], ["O", 0.5293, 0.8479, 0.8982], ["Ti", 0.0857, 0.8235, 0.6344], ["Y", 0.215, 0.5072, 0.6496], ["O", 0.2342, 0.5147, 0.8463], ["O", 0.0249, 0.8139, 0.5773], ["O", 0.5137, 0.3914, 0.7754], ["Ti", 0.8795, 0.8798, 0.9202], ["O", 0.32, 0.5038, 0.578], ["O", 0.0426, 0.6895, 0.8547], ["O", 0.7393, 0.4826, 0.9449], ["O", 0.1305, 0.6015, 0.5492], ["Ti", 0.4837, 0.4925, 0.5659], ["Y", 0.0691, 0.2394, 0.6613], ["Y", 0.3823, 0.3983, 0.8974], ["O", 0.1392, 0.1257, 0.47], ["O", 0.4483, 0.9613, 0.4977], ["Ti", 0.7025, 0.6968, 0.7266], ["O", 0.1305, 0.0621, 0.8142], ["Y", 0.591, 0.0178, 0.7423], ["Y", 0.1788, 0.4538, 0.778], ["O", 0.7625, 0.944, 0.5763], ["O", 0.6972, 0.1992, 0.604], ["O", 0.8987, 0.0926, 0.7813], ["O", 0.4638, 0.0955, 0.5833]]}, "structure_after_r2scan": {"lattice_angstrom": [[11.106, 0.0, 0.0], [0.0, 11.106, 0.0], [0.0, 0.0, 30.644]], "sites_fractional": [["Si", 0.0358, 0.0203, 0.4581], ["Ge", 0.2422, 0.2375, 0.4517], ["Si", 0.0337, 0.496, 0.4498], ["Ge", 0.2368, 0.7362, 0.4448], ["Si", 0.5173, 0.0143, 0.4542], ["Ge", 0.7356, 0.2325, 0.4571], ["Si", 0.5277, 0.5278, 0.4727], ["Ge", 0.7377, 0.7294, 0.4474], ["Si", 0.1327, 0.3688, 0.4029], ["Ge", 0.3851, 0.1237, 0.408], ["Si", 0.1177, 0.8795, 0.4064], ["Ge", 0.3959, 0.6156, 0.4118], ["Si", 0.6171, 0.3824, 0.4155], ["Ge", 0.8849, 0.1206, 0.4136], ["Si", 0.6208, 0.8746, 0.4081], ["Ge", 0.8808, 0.6066, 0.4081], ["Si", 0.9998, 0.2472, 0.3628], ["Ge", 0.2497, 0.0022, 0.3625], ["Si", 0.998, 0.7464, 0.363], ["Ge", 0.2557, 0.5037, 0.3623], ["Si", 0.506, 0.2551, 0.3642], ["Ge", 0.7507, 0.0011, 0.3643], ["Si", 0.5012, 0.7501, 0.3626], ["Ge", 0.7419, 0.4924, 0.3633], ["Si", 0.1223, 0.125, 0.3171], ["Ge", 0.3778, 0.375, 0.3171], ["Si", 0.1223, 0.625, 0.3171], ["Ge", 0.3778, 0.875, 0.3171], ["Si", 0.6223, 0.125, 0.3171], ["Ge", 0.8778, 0.375, 0.3171], ["Si", 0.6223, 0.625, 0.3171], ["Ge", 0.8778, 0.875, 0.3171], ["Si", 0.0027, 0.0, 0.2718], ["Ge", 0.2472, 0.25, 0.2718], ["Si", 0.0027, 0.5, 0.2718], ["Ge", 0.2472, 0.75, 0.2718], ["Si", 0.5027, 0.0, 0.2718], ["Ge", 0.7472, 0.25, 0.2718], ["Si", 0.5027, 0.5, 0.2718], ["Ge", 0.7472, 0.75, 0.2718], ["Si", 0.1223, 0.375, 0.2265], ["Ge", 0.3778, 0.125, 0.2265], ["Si", 0.1223, 0.875, 0.2265], ["Ge", 0.3778, 0.625, 0.2265], ["Si", 0.6223, 0.375, 0.2265], ["Ge", 0.8778, 0.125, 0.2265], ["Si", 0.6223, 0.875, 0.2265], ["Ge", 0.8778, 0.625, 0.2265], ["Si", 0.0027, 0.25, 0.1812], ["Ge", 0.2472, 0.0, 0.1812], ["Si", 0.0027, 0.75, 0.1812], ["Ge", 0.2472, 0.5, 0.1812], ["Si", 0.5027, 0.25, 0.1812], ["Ge", 0.7472, 0.0, 0.1812], ["Si", 0.5027, 0.75, 0.1812], ["Ge", 0.7472, 0.5, 0.1812], ["Si", 0.1223, 0.125, 0.1359], ["Ge", 0.3778, 0.375, 0.1359], ["Si", 0.1223, 0.625, 0.1359], ["Ge", 0.3778, 0.875, 0.1359], ["Si", 0.6223, 0.125, 0.1359], ["Ge", 0.8778, 0.375, 0.1359], ["Si", 0.6223, 0.625, 0.1359], ["Ge", 0.8778, 0.875, 0.1359], ["Si", 0.9985, 0.0021, 0.0903], ["Ge", 0.2485, 0.2527, 0.0891], ["Si", 0.9977, 0.5036, 0.0886], ["Ge", 0.2494, 0.7477, 0.0915], ["Si", 0.4979, 0.0043, 0.09], ["Ge", 0.7484, 0.251, 0.0895], ["Si", 0.4994, 0.4977, 0.0912], ["Ge", 0.7443, 0.7544, 0.0887], ["Si", 0.119, 0.3766, 0.0436], ["Ge", 0.382, 0.1314, 0.0421], ["Si", 0.1256, 0.8766, 0.0485], ["Ge", 0.3704, 0.6144, 0.0456], ["Si", 0.6161, 0.3737, 0.0454], ["Ge", 0.8757, 0.1255, 0.0419], ["Si", 0.6119, 0.8793, 0.0434], ["Ge", 0.8755, 0.6331, 0.0411], ["Si", 0.0266, 0.2282, 0.0005], ["Ge", 0.2333, 0.014, 0.0012], ["Si", 0.0259, 0.7461, 0.002], ["Ge", 0.2183, 0.5213, 0.9939], ["Si", 0.5175, 0.2431, 0.996], ["Ge", 0.7185, 0.0261, 0.9968], ["Si", 0.501, 0.7323, 0.0043], ["Ge", 0.7196, 0.5193, 0.0002], ["O", 0.1018, 0.4058, 0.6949], ["O", 0.0383, 0.583, 0.7557], ["O", 0.7228, 0.843, 0.7383], ["Y", 0.6853, 0.2411, 0.6834], ["O", 0.3813, 0.6189, 0.6585], ["Y", 0.131, 0.8649, 0.8427], ["O", 0.6104, 0.122, 0.4725], ["O", 0.1118, 0.6405, 0.9832], ["Y", 0.2816, 0.9485, 0.6844], ["O", 0.6251, 0.9821, 0.8196], ["Y", 0.8891, 0.9679, 0.7176], ["O", 0.4429, 0.8917, 0.6484], ["O", 0.1364, 0.809, 0.6964], ["O", 0.5995, 0.459, 0.6784], ["O", 0.4388, 0.7278, 0.8154], ["O", 0.2818, 0.2978, 0.5027], ["O", 0.449, 0.2498, 0.8521], ["Y", 0.3692, 0.2371, 0.7304], ["O", 0.2584, 0.1423, 0.6796], ["Y", 0.0091, 0.747, 0.509], ["Y", 0.8478, 0.3007, 0.58], ["Y", 0.8512, 0.6969, 0.8288], ["Y", 0.8061, 0.0837, 0.8399], ["Y", 0.9334, 0.9914, 0.5752], ["O", 0.6064, 0.7121, 0.6655], ["O", 0.3147, 0.5709, 0.7438], ["O", 0.048, 0.1018, 0.7187], ["O", 0.0588, 0.6434, 0.6357], ["Ti", 0.4549, 0.5237, 0.6989], ["Ti", 0.045, 0.1619, 0.7739], ["O", 0.0049, 0.4309, 0.5949], ["O", 0.9265, 0.921, 0.8664], ["O", 0.2434, 0.7818, 0.503], ["O", 0.4191, 0.5848, 0.5086], ["O", 0.2072, 0.3124, 0.6136], ["Y", 0.8053, 0.3806, 0.8873], ["O", 0.9873, 0.8327, 0.9616], ["O", 0.532, 0.6377, 0.7427], ["O", 0.4439, 0.1199, 0.7806], ["O", 0.4966, 0.3424, 0.5884], ["O", 0.329, 0.9364, 0.86], ["Ti", 0.144, 0.5816, 0.8846], ["O", 0.6551, 0.1901, 0.7549], ["O", 0.9584, 0.925, 0.649], ["O", 0.2717, 0.9646, 0.9477], ["O", 0.6549, 0.7412, 0.8384], ["O", 0.9357, 0.2184, 0.8714], ["Y", 0.5757, 0.2148, 0.5417], ["Ti", 0.3728, 0.7267, 0.763], ["O", 0.2114, 0.7722, 0.7843], ["O", 0.999, 0.9587, 0.504], ["Y", 0.3783, 0.2252, 0.6281], ["O", 0.0159, 0.4173, 0.4931], ["O", 0.5722, 0.5985, 0.591], ["Y", 0.6195, 0.0012, 0.6217], ["O", 0.8016, 0.594, 0.6908], ["O", 0.9833, 0.1707, 0.5951], ["O", 0.5546, 0.4177, 0.5108], ["Ti", 0.4781, 0.7427, 0.6271], ["O", 0.7524, 0.5343, 0.8539], ["O", 0.7639, 0.2533, 0.5148], ["Y", 0.5817, 0.5515, 0.8103], ["Ti", 0.0579, 0.2928, 0.8997], ["O", 0.2231, 0.2521, 0.7776], ["Ti", 0.7033, 0.5743, 0.6406], ["O", 0.6975, 0.2549, 0.8437], ["O", 0.8728, 0.2953, 0.6779], ["O", 0.6095, 0.6439, 0.984], ["O", 0.5415, 0.8337, 0.5788], ["O", 0.8849, 0.6181, 0.5397], ["O", 0.7567, 0.6036, 0.772], ["Ti", 0.3438, 0.8474, 0.915], ["O", 0.6195, 0.1459, 0.9795], ["O", 0.8115, 0.8009, 0.4916], ["O", 0.2355, 0.4936, 0.9364], ["Ti", 0.5627, 0.2428, 0.8056], ["Y", 0.9211, 0.445, 0.7213], ["Ti", 0.5376, 0.8526, 0.8414], ["Y", 0.6337, 0.6406, 0.9084], ["O", 0.3648, 0.3897, 0.6836], ["O", 0.1243, 0.1268, 0.9859], ["O", 0.9983, 0.3267, 0.7748], ["O", 0.8021, 0.6903, 0.6135], ["O", 0.7217, 0.0389, 0.6856], ["O", 0.2011, 0.921, 0.6191], ["Y", 0.7124, 0.7494, 0.5524], ["Y", 0.1514, 0.3866, 0.5463], ["O", 0.634, 0.6334, 0.4803], ["O", 0.5008, 0.1475, 0.6813], ["O", 0.982, 0.2896, 0.9552], ["O", 0.7684, 0.9781, 0.9436], ["O", 0.7862, 0.4687, 0.608], ["O", 0.4529, 0.3144, 0.9575], ["Y", 0.3674, 0.9217, 0.5583], ["O", 0.4112, 0.7703, 0.9657], ["O", 0.1141, 0.6227, 0.4586], ["O", 0.9665, 0.8229, 0.7713], ["O", 0.332, 0.7364, 0.5858], ["Ti", 0.2802, 0.6463, 0.5413], ["O", 0.5083, 0.5222, 0.8762], ["Y", 0.3007, 0.1284, 0.8345], ["O", 0.4093, 0.8713, 0.7378], ["Ti", 0.9341, 0.5851, 0.5938], ["O", 0.209, 0.2535, 0.8844], ["O", 0.81, 0.7324, 0.9054], ["O", 0.2288, 0.7399, 0.8965], ["Ti", 0.0852, 0.7377, 0.7479], ["O", 0.0169, 0.4491, 0.8878], ["O", 0.5182, 0.8303, 0.8987], ["Ti", 0.0741, 0.8181, 0.6326], ["Y", 0.2048, 0.4994, 0.6454], ["O", 0.2315, 0.5055, 0.8455], ["O", 0.0153, 0.8101, 0.5755], ["O", 0.5108, 0.3796, 0.7777], ["Ti", 0.8753, 0.8698, 0.9201], ["O", 0.3155, 0.4974, 0.5754], ["O", 0.0399, 0.6785, 0.853], ["O", 0.7346, 0.4785, 0.9445], ["O", 0.1279, 0.5974, 0.5463], ["Ti", 0.4795, 0.4853, 0.5621], ["Y", 0.067, 0.2286, 0.6592], ["Y", 0.3785, 0.3863, 0.8971], ["O", 0.1366, 0.1211, 0.4689], ["O", 0.4486, 0.9622, 0.4959], ["Ti", 0.6937, 0.6882, 0.7259], ["O", 0.1238, 0.0511, 0.8126], ["Y", 0.5837, 0.0069, 0.7424], ["Y", 0.1718, 0.4448, 0.7777], ["O", 0.7534, 0.9362, 0.5756], ["O", 0.6895, 0.1902, 0.604], ["O", 0.8928, 0.0841, 0.7795], ["O", 0.4573, 0.0883, 0.5818]]}, "definitions": "The barrier for holes is the channel's valence edge less the insulator's, and that for electrons is the insulator's conduction edge less the channel's. By our own rule, the glass's valence edge passes over one filled level for every 20 anions, which in oxides usually puts it 0.2 to 0.7 eV under the highest, and with nitrogen can put it further. Its conduction edge passes over up to as many empty levels that are spread over fewer than ten atoms.", "run_times": ["r²SCAN and HSE06 on the channel's crystal in our DFT code (8 atoms): 40 s on 16 vCPUs (AMD EPYC).", "melt, quench and vibrations of the glass with PET-MAD, 6 runs (100 atoms): 2,021 to 2,573 s each on 4 vCPUs (AMD EPYC).", "r²SCAN relaxation of the glass in our DFT code, 6 runs (100 atoms): 117 to 569 s each on 16 vCPUs (AMD EPYC, Intel Xeon).", "levels of the glass in our DFT code, once with HSE06 and twice with dielectric-dependent PBE0, 6 runs (100 atoms): 233 to 410 s each on 16 vCPUs (AMD EPYC, Intel Xeon).", "melt and quench of the insulator on the channel with PET-MAD, 10 runs (220 atoms): 956 to 1,367 s each on 16 vCPUs (AMD EPYC).", "r²SCAN relaxation of the stack in our DFT code, 10 runs (220 atoms): 163 to 294 s each on 16 vCPUs (AMD EPYC, Intel Xeon)."]}